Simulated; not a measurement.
{"formula": "Fe3Rh3Si2", "space_group": "R3m", "property": "magnetic ground state among collinear orders", "method": {"name": "r²SCAN", "program": "dft", "known_error": "On metals of V to Ni other than oxides and halides in our tests, it told rightly whether a magnet has a net moment or is an antiferromagnet in 82 of 96, made strong magnets' net moments 14% too large on average, and gave moments to 13 of 22 that have no magnetic order. Its competing phases and elements may have used any of our builds. Put on one zero, their energies agreed within 0.13 meV per atom in nine of ten, but about one magnetic run in fifty ended in another state."}, "notes": ["The moments are spins alone, and a site's is that within a sphere whose radius is about 0.4 of its atom's shortest bond.", "A label such as Fe1 counts that element's sites, in the structure's order.", "Moments that are too large can reverse the polarisation's sign, as they do in iron.", "r²SCAN puts the magnetic metals Cr, Fe and Co too low in energy beside many of their compounds, so one that has been made can seem unstable, most of all where that element is among its competing phases.", "In our tests r²SCAN made most magnetic metals' net moments too large, a few by over half. A weak moment can be several times too large, and even a large one may not be real."], "caution": "Some of these results are doubtful; see the notes after them.", "structure": {"cell": {"a": 4.136, "c": 20.348}, "sites": [["Fe", "3a", 0, 0, 0], ["Fe", "3a", 0, 0, 0.1203], ["Fe", "3a", 0, 0, 0.4922], ["Rh", "3a", 0, 0, 0.3684], ["Rh", "3a", 0, 0, 0.62], ["Rh", "3a", 0, 0, 0.8725], ["Si", "3a", 0, 0, 0.2427], ["Si", "3a", 0, 0, 0.7486]], "relaxed_in": "r²SCAN", "starting_structure": "a guess, made by putting other elements into another crystal's structure, and relaxing or resizing it with learned potentials"}, "values": {"magnetic_order": "ferromagnetic", "kind_of_order_is_decided_in_this_method": true, "net_moment_μB_per_formula_unit": 10.65, "magnetisation_T": 1.24, "site_moments_μB": {"Fe1": 3.26, "Fe2": 2.4, "Fe3": 3.19, "Rh1": 0.69, "Rh2": 0.61, "Rh3": 0.59}, "spin_polarisation_at_fermi_level_percent": -35, "list_of_orders": [{"order": "parallel spins", "energy_meV_per_magnetic_atom": 0}, {"order": "spins opposed in none of the Fe1–Fe2 pairs at 2.45 Å, none of the Fe2–Fe3 pairs at 2.51 Å, all of the Fe1–Fe3 pairs at 4.28 Å and none of the Fe2–Fe3 pairs at 4.84 Å", "energy_meV_per_magnetic_atom": 67}, {"order": "spins opposed in all of the Fe1–Fe2 pairs at 2.45 Å, none of the Fe2–Fe3 pairs at 2.51 Å, none of the Fe1–Fe3 pairs at 4.28 Å and none of the Fe2–Fe3 pairs at 4.84 Å", "energy_meV_per_magnetic_atom": 110}]}, "ground_state": {"method": "r²SCAN", "program": "dft", "energy_above_hull_meV_per_atom": 52}, "notes_on_the_results": {"notes": ["By their coarse meshes of k-points, the list's energies can be several meV off.", "The polarisation is averaged over about 0.1 eV, and is negative since it favours the minority spin.", "This is the lowest state found from 24 collinear starts. The list's distances and energies, per Fe, are from rougher runs with fewer k-points, on the structure relaxed from parallel spins. With the two compared states relaxed and with the full k-points, the best other state lies 59 meV per Fe higher. The list leaves out further states, from +136 up.", "The minority spin has a gap of 0.28 eV, with the Fermi level within 0.05 eV of its upper edge."]}}